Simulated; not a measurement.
{"formula": "SrCaGe2N4", "space_group": "I-4", "property": "spin–orbit splittings at the band edges", "method": {"name": "r²SCAN with spin–orbit coupling", "program": "dft", "known_error": "In our tests on 11 semiconductors with no atom heavier than tellurium, r²SCAN's split-off energies were typically 5% under the measured ones (in Carrier and Wei, arXiv:cond-mat/0403409), while its gaps are usually too narrow, and its spin splittings have had only one test against measurement (Sakano et al., arXiv:1205.3005)."}, "notes": ["The bands, and so the gap, were made self-consistent with spin–orbit coupling, with no atom moved.", "The remaining notes are on the crystal's structure and ground state.", "The gap in r²SCAN is typically 20 to 30% too narrow, by our tests."], "structure": {"cell": {"a": 5.532, "c": 7.189}, "sites": [["Sr", "2a", 0, 0, 0], ["Ca", "2c", 0, 0.5, 0.25], ["Ge", "2b", 0, 0, 0.5], ["Ge", "2d", 0, 0.5, 0.75], ["N", "8g", 0.1602, 0.2419, 0.6326]], "relaxed_in": "r²SCAN", "starting_structure": "a calculated one from the Open Quantum Materials Database"}, "values": {"r²SCAN_gap_without_the_coupling_eV": 3.2, "r²SCAN_gap_with_the_coupling_eV": 3.2, "valence_top_at": "Γ", "conduction_bottom_at": "Γ", "valence_spin_splitting_meV": 0, "valence_spin_splitting_coefficient_α_eV_Å": "under 0.05", "conduction_spin_splitting_meV": 0, "conduction_spin_splitting_coefficient_α_eV_Å": "under 0.05"}, "ground_state": {"method": "r²SCAN", "program": "dft", "energy_above_hull_meV_per_atom": 27, "magnetic_order": "none"}, "notes_on_the_results": {"notes": ["Without the coupling, neither edge is a threefold level that lies clear of the other bands, so no split-off energy is given.", "Spins at the valence edge: the band's two branches lie within 1 meV of each other. Near Γ they have no splitting that is linear in k, or one with a coefficient under 0.05 eV Å. The fit gives about 0.033, which is too small to be resolved here.", "Spins at the conduction edge: the band's two branches lie within 1 meV of each other. Near Γ they have no splitting that is linear in k, or one with a coefficient under 0.05 eV Å."]}, "run_times": {"this_property": ["r²SCAN+SOC single point with band energies (8 atoms, 96 k-points, with a search for the band edges over many further k-points): 22 s on 16 vCPUs (AMD EPYC)."]}}